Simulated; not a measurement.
{"formula": "PdCu2Au", "space_group": "I4/mmm", "property": "Mössbauer parameters", "of": {"nucleus": "197Au"}, "method": {"name": "r²SCAN", "program": "dft", "known_error": "Those of linear gold(I) were 11 to 38% too small, and those of square-planar gold(III) up to 1.9 mm/s off, most of all where the measured one is near zero."}, "notes": ["Spin–orbit coupling is left out, which can move the gradients at and beside Au. In our tests it moved some heavy elements' by next to nothing, and Bi's in Bi₂Se₃ by over half."], "structure": {"cell": {"a": 4.001, "c": 6.909}, "sites": [["Pd", "2a", 0, 0, 0], ["Cu", "4d", 0, 0.5, 0.25], ["Au", "2b", 0, 0, 0.5]], "relaxed_in": "r²SCAN", "starting_structure": "a calculated one from the Open Quantum Materials Database"}, "values": {"sites": {"Au": {"isomer_shift_mm_per_s": null, "quadrupole_splitting_mm_per_s": 1.01, "Vzz_1e21_V_per_m2": 9.55, "asymmetry": 0, "Vzz_axis": "along c"}}}, "ground_state": {"method": "r²SCAN", "program": "dft", "energy_above_hull_meV_per_atom": 0, "magnetic_order": "none"}, "notes_on_the_results": {"notes": ["The parameters are for atoms at rest. Velocities are for the γ ray of 77.3 keV. The splitting has the sign of eQVzz, for the ground level's tabulated quadrupole moment Q of +547 mb (Stone, IAEA, INDC(NDS)-0833, 2021).", "At Au the isomer shift comes out as +1.86 mm/s.", "By Löwdin's projections in the DFT code, Au's d orbitals hold 9.74 electrons, and dxy + dx²−y² − (dxz + dyz)/2 − dz² is 0.00, with z along the axis of Vzz. These counts move charge from anions to cations, so they compare only between sites with like neighbours, and to about 0.03 electron. A positive imbalance makes Vzz more positive, but uneven p orbitals, which aren't counted, often outweigh it.", "The isomer shift is against a source in Pt, from the density at the nucleus by a straight line that is fitted to the measured shifts of 12 sites. It misses those by nearly a fifth of their range, so the shift isn't given as a value."]}, "run_times": {"this_property": ["r²SCAN single point with electric field gradients (4 atoms, 18,432 k-points): 46 s on 4 vCPUs (Intel Xeon).", "r²SCAN single point with electric field gradients on a coarser k-mesh as a check (4 atoms, 20×20×20 k-mesh): 50 s on 4 vCPUs (Intel Xeon).", "r²SCAN single point (4 atoms, 3,888 k-points): 23 s on 4 vCPUs (AMD EPYC).", "Together these used 7.9 vCPU-minutes."]}}